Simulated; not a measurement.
{"formula": "Mg8PtIn2", "space_group": "Immm", "property": "Bader charges", "method": {"name": "r²SCAN, with Bader's analysis of the density", "program": "our DFT code", "known_error": "In our tests on over 100 crystals, our DFT code's and VASP's mean charges of an element differed by 0.01 e in the median, and by about 0.3 e at most, in perchlorates, where our DFT code's match a calculation with all the electrons."}, "notes": ["Sites are numbered by element in the order of the structure's list, and are given only where an element's atoms differ by 0.05 e or more.", "A Bader charge is not an oxidation state: in a salt it's usually smaller, and in an alloy it also counts how the atoms share the space.", "Our own script averages the atoms' charges, and gives any maximum of the density on a bond between two like atoms of a non-metal or metalloid to those atoms.", "Electrons between the atoms, as in an electride, count as an atom's unless the density has a maximum there.", "The values leave out spin–orbit coupling."], "structure": {"cell": {"a": 4.811, "b": 6.743, "c": 14.391}, "sites": [["Mg", "4g", 0, 0.2316, 0], ["Mg", "4i", 0, 0, 0.1804], ["Mg", "8l", 0, 0.2407, 0.3649], ["Pt", "2b", 0, 0.5, 0.5], ["In", "4j", 0.5, 0, 0.3203]], "relaxed_in": "r²SCAN", "starting_structure": "a calculated one from the Alexandria database"}, "values": {"mean_charges_e": {"Mg": 1.43, "Pt": -5.0, "In": -3.22}, "charges_of_unlike_sites_e": {"Mg1": 1.45, "Mg2": 1.38, "Mg3": 1.45}, "mean_basin_volumes_Å3": {"Mg": 8.0, "Pt": 59.7, "In": 54.7}}, "ground_state": {"method": "r²SCAN", "program": "our DFT code", "energy_above_hull_meV_per_atom": 14, "magnetic_order": "none"}, "run_times": {"this_property": ["Our DFT code, r²SCAN single point with Bader charges (11 atoms, 432 k-points): 13 s on 16 vCPUs (AMD EPYC)."]}}